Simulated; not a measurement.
{"material": "Hf0.5Zr0.5O2 with Sn on 6.25% of the cation sites, stress-free", "series": ["Hf0.5Zr0.5O2 with 2 X on cation sites, in a cell of 32 formula units, stress-free: the element X changes", "Fluorite oxides with 2 Sn on cation sites, in a cell of 32 formula units, stress-free: the host changes", "Hf0.5Zr0.5O2 with n Sn on cation sites, in a cell of 32 formula units, stress-free: the number n changes"], "method": "Plane-wave PAW DFT in our DFT code, with static nuclei, in a neutral periodic cell of 32 formula units, Hf15Zr15Sn2O64. Structures were searched with the learned potential PET-MAD, which also proposed the steps, and relaxed on r²SCAN+rVV10's forces at the k-point (¼, ¼, ¼). Values in r²SCAN, PBEsol and LDA are each relaxed again in that functional, on its own lattice, and HSE06's are single points on the r²SCAN+rVV10 structures. Energies, gaps and charges are taken on four k-points that include Γ, after a search for lower electronic states, which also tries spin in the main method, and in the others if the gap is narrow. A gap is between the last filled and the first empty level there, a defect's included. The smooth cutoff is centred at 570 eV, or 510 eV in HSE06. The cell's edges are free and its angles held. The polar phase's long axis is a, its polar and spacer layers alternate along b, and its polar axis is c. Space groups are those of the pure oxides. The starting state was tested for a plateau by relaxing its atoms further, towards 0.001 eV/Å, and then its cell if they moved, and any fall of over 0.5 meV per formula unit was kept. The reversed states and any minimum on a route weren't tested so. The cations are in one fixed quasi-random arrangement. Coordinations are Hoppe's effective ones, with their weighted bond lengths. The dopants' and vacancies' sites aren't searched again in the reversed state, so it can differ in energy. Uniform reversal is a climbing elastic band on which the rows of anions along c are held in step, as is the ions' net shift along a and b. The atoms are otherwise free. A barrier is its top over the starting state. That top wasn't tested for a second unstable direction, so a lower way may lie beside it. The polarisation is half the charge that a reversal moves along c, by Berry phases. Those phases, and the images' and the reversed state's energies, are at (¼, ¼, ¼). The steepest slope is the field along c at which the band's own path would run downhill throughout. Nothing is relaxed in a field, so it only estimates the intrinsic coercive field. Real films switch by nuclei and moving walls, at lower fields. The free path holds no atoms, and its barrier depends on the cell's size. It was searched with PET-MAD, on which its way between the saddles rests. The other methods have only the saddle that is highest in the main one.", "known_errors": ["The checks against measurements give mean differences, for r²SCAN+rVV10 unless another method is named. Our marks were set beforehand. A value's is in brackets, and changes between compositions or stresses have to be within 50% of their size, with 80% going the right way.", "The polarisation by the tetragonal route, against spontaneous ones inferred from Y-doped HfO2 films: 12% off on 3 values (mark 20%). This met our marks.", "That polarisation, against √3 times the remanent one of (111) HfO2 films with Ce, Y or Zr: 2.1 times as large on 5 values (mark 20%); the changes are 46% off; 2 of 2 go the right way. This missed our marks. A remanent value counts only the part of a film that is polar and switches.", "The steepest slope of a uniform reversal's energy against its polarisation, on the route where it's least, against the coercive fields along c of (111) HfO2 films with Ce, Y or Zr: 7.7 times as large on 5 values (mark 50%). This missed our marks. Films switch by nuclei and moving walls.", "Barriers have no measured values. Other dopants weren't checked, nor the effects of vacancies or strain.", "VASP's r²SCAN+rVV10 differs by 4% on 22 barriers (of 74 meV per formula unit on average).", "In undoped crystals, on 24 barriers (of 106 meV per formula unit on average), the differences from the RPA are 5% for r²SCAN+rVV10, 7% for r²SCAN, 5% for PBEsol, 9% for LDA and 12% for HSE06.", "The free path is searched twice, the second time harder, and the lower sound one is kept. ", "Our DFT code warns that the Berry phases' mesh is coarse, but 2×2×4 k-points changed 15 polarisations by 0.3% at most.", "Another quasi-random arrangement of the dopants changed 48 uniform barriers by 11% on average, and 37 meV per formula unit at most."], "starting_state": {"r²SCAN+rVV10": {"a_b_c_A": [5.255, 5.036, 5.064], "volume_per_cation_site_A3": 33.51, "by_element": {"Sn": {"coordination": 6.5, "bond_A": 2.115, "bader_charge_e": 2.6}, "Hf": {"coordination": 6.8, "bond_A": 2.132, "bader_charge_e": 2.73}, "Zr": {"coordination": 6.8, "bond_A": 2.145, "bader_charge_e": 2.69}, "O": {"coordination": 3.4, "bond_A": 2.136, "bader_charge_e": -1.35}}, "mean_anion_shifts_from_fluorite_A": {"tetragonal_along_a": 0.358, "polar_along_c": 0.28, "antipolar_along_c": 0.284}}, "gap_eV": {"r²SCAN+rVV10": 4.31, "HSE06": 5.41}}, "uniform_reversal": {"by the tetragonal structure": {"motion": "The threefold oxygens go back through their fluorite sites, and the same layers end polar.", "barrier_meV_per_formula_unit": {"r²SCAN+rVV10": 58.6, "r²SCAN": 57.7, "PBEsol": 54.5, "LDA": 53.7, "HSE06": 53.7}, "polarisation_uC_per_cm2": {"r²SCAN+rVV10": 52.2, "r²SCAN": 49.7, "PBEsol": 52.8, "LDA": 55.3}, "steepest_slope_as_a_field_there_and_back_MV_per_cm": {"r²SCAN+rVV10": [14.5, 14.4], "r²SCAN": [15.1, 14.2], "PBEsol": [13.4, 13.8], "LDA": [13.7, 14.6]}, "reversed_state's_energy_meV_per_formula_unit": {"r²SCAN+rVV10": 1.2, "r²SCAN": 1.5, "PBEsol": 1.0, "LDA": 1.0}, "r²SCAN+rVV10": {"tetragonal_minimum": "yes", "anions'_mean_travel_against_the_cations_A": 0.561, "effective_charge_of_an_anion_over_that_travel_e": -1.95, "images": {"charge_switched_uC_per_cm2": [0.0, 7.3, 14.2, 21.4, 31.2, 38.7, 50.5, 64.2, 72.9, 82.7, 90.1, 97.1, 104.4], "energy_meV_per_formula_unit": [0.0, 8.0, 26.8, 47.0, 57.7, 54.8, 50.0, 55.3, 58.7, 48.8, 28.9, 9.7, 1.2], "largest_force_left_eV_per_A": 0.03}}, "top": {"r²SCAN+rVV10": {"a_b_c_A": [5.232, 5.069, 5.074], "volume_per_cation_site_A3": 33.64, "by_element": {"Sn": {"coordination": 5.4, "bond_A": 2.062, "bader_charge_e": 2.59}, "Hf": {"coordination": 6.3, "bond_A": 2.123, "bader_charge_e": 2.74}, "Zr": {"coordination": 6.4, "bond_A": 2.138, "bader_charge_e": 2.7}, "O": {"coordination": 3.1, "bond_A": 2.126, "bader_charge_e": -1.35}}, "mean_anion_shifts_from_fluorite_A": {"tetragonal_along_a": 0.308, "polar_along_c": -0.104, "antipolar_along_c": -0.076}}, "gap_eV": {"r²SCAN+rVV10": 4.55, "HSE06": 5.66}}}, "with the layers changing roles": {"motion": "The spacer layers turn polar as the polar ones turn into spacers. Halfway is the Pbcn structure, or the tetragonal one where the antipolar shift vanishes.", "barrier_meV_per_formula_unit": {"r²SCAN+rVV10": 74.2, "r²SCAN": 47.5, "PBEsol": 75.1, "LDA": 119.5, "HSE06": 32.9}, "HSE06_along_the_band": {"about": "The r²SCAN+rVV10 top is image 8, where the start is 0. HSE06 was run on each inner image whose r²SCAN+rVV10 energy over the start is positive and exceeds 80% of HSE06's at that top, and its highest counts as its top. Its own path wasn't relaxed.", "energy_by_image_meV_per_formula_unit": {"2": 21.4, "3": 32.2, "4": 26.6, "5": 7.3, "6": -6.3, "7": 7.4, "8": 27.2, "9": 32.9, "10": 21.9}}, "another_way": "In r²SCAN+rVV10 this band keeps an antipolar shift halfway, as the Pbcn structure does. A second band to the same state, begun by the tetragonal structure, has a barrier of 58.5 meV per formula unit. So this route's other values aren't for the lowest way to that state.", "polarisation_uC_per_cm2": {"r²SCAN+rVV10": 52.0, "r²SCAN": 49.5, "PBEsol": 52.7, "LDA": 55.3}, "steepest_slope_as_a_field_there_and_back_MV_per_cm": {"r²SCAN+rVV10": [13.5, 13.8], "r²SCAN": [11.5, 11.2], "PBEsol": [13.3, 13.7], "LDA": [18.3, 18.7]}, "reversed_state's_energy_meV_per_formula_unit": {"r²SCAN+rVV10": 0.1, "r²SCAN": 0.1, "PBEsol": 0.1, "LDA": 0.1}, "antipolar_shift_near_halfway_A": {"r²SCAN+rVV10": 0.38, "r²SCAN": 0.39, "PBEsol": 0.38, "LDA": 0.37}, "r²SCAN+rVV10": {"anions'_mean_travel_against_the_cations_A": 0.559, "effective_charge_of_an_anion_over_that_travel_e": -1.95, "images": {"charge_switched_uC_per_cm2": [0.0, 10.3, 21.6, 31.8, 40.2, 47.5, 52.1, 56.8, 64.4, 72.5, 82.5, 93.8, 104.1], "energy_meV_per_formula_unit": [0.0, 12.4, 42.4, 66.5, 73.7, 67.8, 63.1, 74.3, 67.4, 43.2, 12.6, 0.1], "largest_force_left_eV_per_A": 0.05}}, "top": {"r²SCAN+rVV10": {"a_b_c_A": [5.537, 5.009, 5.141], "volume_per_cation_site_A3": 35.65, "by_element": {"Sn": {"coordination": 5.9, "bond_A": 2.066, "bader_charge_e": 2.61}, "Hf": {"coordination": 5.8, "bond_A": 2.083, "bader_charge_e": 2.74}, "Zr": {"coordination": 5.8, "bond_A": 2.099, "bader_charge_e": 2.7}, "O": {"coordination": 2.9, "bond_A": 2.089, "bader_charge_e": -1.36}}, "mean_anion_shifts_from_fluorite_A": {"tetragonal_along_a": 0.49, "polar_along_c": -0.075, "antipolar_along_c": 0.314}}, "gap_eV": {"r²SCAN+rVV10": 4.79, "HSE06": 5.91}}}, "across the cation planes": {"motion": "The threefold oxygens go on through a plane of cations, by the Pbcm structure. That moves charge the opposite way to the other two routes.", "barrier_meV_per_formula_unit": {"r²SCAN+rVV10": 147.9, "r²SCAN": 162.0, "PBEsol": 151.6, "LDA": 147.1, "HSE06": 180.8}, "polarisation_uC_per_cm2": {"r²SCAN+rVV10": 69.0, "r²SCAN": 70.8, "PBEsol": 68.6}, "steepest_slope_as_a_field_there_and_back_MV_per_cm": {"r²SCAN+rVV10": [15.1, 15.1], "r²SCAN": [15.9, 16.0], "PBEsol": [15.5, 15.6], "LDA": [15.8, 15.8]}, "reversed_state's_energy_meV_per_formula_unit": {"r²SCAN+rVV10": 0.6, "r²SCAN": 0.7, "PBEsol": 0.5, "LDA": 0.5}, "r²SCAN+rVV10": {"anions'_mean_travel_against_the_cations_A": 0.706, "effective_charge_of_an_anion_over_that_travel_e": -2.04, "images": {"charge_switched_uC_per_cm2": [0.0, 8.5, 19.1, 32.8, 49.8, 69.1, 88.4, 105.3, 118.9, 129.5, 138.0], "energy_meV_per_formula_unit": [0.0, 9.0, 37.3, 80.5, 126.3, 147.9, 126.5, 80.8, 37.7, 9.5, 0.6], "largest_force_left_eV_per_A": 0.04}}, "top": {"r²SCAN+rVV10": {"a_b_c_A": [5.275, 4.992, 4.959], "volume_per_cation_site_A3": 32.65, "by_element": {"Sn": {"coordination": 5.9, "bond_A": 2.082, "bader_charge_e": 2.58}, "Hf": {"coordination": 6.1, "bond_A": 2.115, "bader_charge_e": 2.72}, "Zr": {"coordination": 6.1, "bond_A": 2.128, "bader_charge_e": 2.68}, "O": {"coordination": 3.1, "bond_A": 2.105, "bader_charge_e": -1.35}}, "mean_anion_shifts_from_fluorite_A": {"tetragonal_along_a": 0.369, "polar_along_c": 0.62, "antipolar_along_c": 0.62}}, "gap_eV": {"r²SCAN+rVV10": 4.45, "HSE06": 5.45}}}}, "easiest_uniform_route": {"r²SCAN+rVV10": "with the layers changing roles or by the tetragonal structure (within 2 meV)", "r²SCAN": "with the layers changing roles", "note": "r²SCAN+rVV10 counts the second band with the layers changing roles. The other methods have only the first bands."}, "lowest_free_path_found": {"search": "PET-MAD relaxed 14 paths, towards 3 reversed states. The one that was kept, by its r²SCAN+rVV10 top, began as the route across the cation planes, taken by single rows of oxygen. It has 4 high summits in PET-MAD, of which r²SCAN+rVV10 refined 1. No path began from the second, lower band with the layers changing roles, which might have led to a lower one.", "barrier_meV_per_formula_unit": {"r²SCAN+rVV10": 56.4, "PBEsol": 56.0, "LDA": 55.3}, "PET-MAD": {"deepest_well_on_the_way_under_both_polar_states_meV_per_formula_unit": 13}, "r²SCAN+rVV10": {"barrier_eV_per_cell": 1.8, "barrier_over_the_lowest_uniform_one": 0.96, "rows_of_oxygen_at_the_top": {"under a fifth of the way": 0, "on their way": 3, "over four fifths of the way": 5}}, "top": {"r²SCAN+rVV10": {"a_b_c_A": [5.244, 5.01, 5.055], "volume_per_cation_site_A3": 33.2, "by_element": {"Sn": {"coordination": 6.7, "bond_A": 2.12, "bader_charge_e": 2.6}, "Hf": {"coordination": 6.7, "bond_A": 2.131, "bader_charge_e": 2.73}, "Zr": {"coordination": 6.6, "bond_A": 2.143, "bader_charge_e": 2.69}, "O": {"coordination": 3.4, "bond_A": 2.132, "bader_charge_e": -1.35}}, "mean_anion_shifts_from_fluorite_A": {"tetragonal_along_a": 0.318, "polar_along_c": 0.823, "antipolar_along_c": 0.815}}, "gap_eV": {"r²SCAN+rVV10": 4.39, "HSE06": 5.48}}}, "changes": {"from": "Hf0.5Zr0.5O2, stress-free", "the barrier to uniform reversal by the tetragonal structure, in meV per formula unit": {"r²SCAN+rVV10": -3.6, "r²SCAN": -3.4, "PBEsol": -4.7, "LDA": -3.2, "HSE06": -5.7, "methods_agree_on_the_sign": "yes"}, "the barrier to uniform reversal with the layers changing roles, in meV per formula unit": {"r²SCAN+rVV10": -24.1, "r²SCAN": -22.6, "PBEsol": -22.2, "LDA": -25.2, "HSE06": -21.4, "methods_agree_on_the_sign": "yes"}, "the barrier to uniform reversal across the cation planes, in meV per formula unit": {"r²SCAN+rVV10": -0.3, "r²SCAN": 0.2, "PBEsol": -0.8, "LDA": -1.2, "HSE06": -0.7, "methods_agree_on_the_sign": "too close to tell"}, "the barrier on the lowest free path found, in meV per formula unit": {"r²SCAN+rVV10": -0.4, "r²SCAN": 0.2, "PBEsol": -0.3, "LDA": -0.6, "HSE06": 0.2, "methods_agree_on_the_sign": "too close to tell"}, "the polarisation that reverses by the tetragonal structure, in μC/cm²": {"r²SCAN+rVV10": -1.6, "r²SCAN": -2.3, "PBEsol": -1.7, "LDA": -1.4, "methods_agree_on_the_sign": "yes"}, "the polarisation that reverses across the cation planes, in μC/cm²": {"r²SCAN+rVV10": 1.7, "r²SCAN": 2.3, "PBEsol": 1.6, "LDA": 1.3, "methods_agree_on_the_sign": "yes"}}, "r²SCAN+rVV10_structure_at_the_top_by_the_tetragonal_structure": {"cell_A": [[10.464, 0.0, 0.0], [0.0, 10.138, 0.0], [0.0, 0.0, 10.148]], "fractional_positions": {"Sn": "0.0037 0.9993 0.0288; 0.2689 0.5027 0.2745", "Hf": "0.9998 0.0031 0.5220; 0.0037 0.2480 0.7723; 0.9908 0.5034 0.5231; 0.9994 0.7468 0.2770; 0.2404 0.2542 0.5226; 0.2379 0.7483 0.5280; 0.5082 0.2465 0.2781; 0.5071 0.2473 0.7750; 0.4977 0.5017 0.0220; 0.4952 0.5040 0.5282; 0.5054 0.7496 0.2766; 0.7575 0.0052 0.7759; 0.7411 0.2445 0.0239; 0.7461 0.2448 0.5246; 0.7436 0.7497 0.0256", "Zr": "0.0007 0.2503 0.2690; 0.9929 0.5007 0.0265; 0.0060 0.7489 0.7797; 0.2582 0.0050 0.2784; 0.2530 0.0003 0.7734; 0.2452 0.2469 0.0228; 0.2561 0.5015 0.7758; 0.2466 0.7433 0.0291; 0.4927 0.0022 0.0258; 0.4930 0.0040 0.5283; 0.5057 0.7498 0.7734; 0.7538 0.9986 0.2740; 0.7510 0.4999 0.2731; 0.7567 0.5046 0.7744; 0.7486 0.7512 0.5266", "O": "0.1489 0.1124 0.1446; 0.1011 0.1285 0.3969; 0.1490 0.1223 0.6455; 0.0971 0.1129 0.8949; 0.0862 0.3532 0.1192; 0.1584 0.3755 0.3764; 0.0882 0.3647 0.6257; 0.1614 0.3548 0.8720; 0.1488 0.6144 0.1631; 0.0922 0.6367 0.4154; 0.1471 0.6235 0.6581; 0.1036 0.6177 0.9071; 0.0909 0.8565 0.1320; 0.1556 0.8755 0.3896; 0.0927 0.8697 0.6378; 0.1631 0.8580 0.8827; 0.3986 0.1335 0.1508; 0.3526 0.1365 0.4011; 0.3974 0.1337 0.6512; 0.3507 0.1258 0.9001; 0.3386 0.3894 0.1287; 0.4119 0.3890 0.3811; 0.3400 0.3894 0.6292; 0.4098 0.3807 0.8844; 0.4017 0.6312 0.1476; 0.3472 0.6364 0.3984; 0.3970 0.6332 0.6467; 0.3540 0.6262 0.9002; 0.3410 0.8855 0.1355; 0.4103 0.8889 0.3822; 0.3423 0.8855 0.6327; 0.4094 0.8824 0.8850; 0.6468 0.1179 0.1476; 0.6022 0.1151 0.3975; 0.6488 0.1189 0.6478; 0.6011 0.1198 0.8979; 0.5892 0.3637 0.1347; 0.6602 0.3586 0.3826; 0.5897 0.3632 0.6331; 0.6589 0.3683 0.8865; 0.6482 0.6168 0.1417; 0.5965 0.6130 0.3918; 0.6473 0.6176 0.6422; 0.6027 0.6199 0.8941; 0.5917 0.8637 0.1330; 0.6582 0.8589 0.3809; 0.5936 0.8657 0.6327; 0.6614 0.8674 0.8837; 0.8964 0.1245 0.1374; 0.8509 0.1332 0.3896; 0.8999 0.1333 0.6381; 0.8464 0.1494 0.8820; 0.8399 0.3781 0.1324; 0.9093 0.3883 0.3794; 0.8379 0.3871 0.6282; 0.9139 0.3968 0.8732; 0.8972 0.6257 0.1503; 0.8466 0.6301 0.3964; 0.8984 0.6321 0.6483; 0.8523 0.6397 0.8968; 0.8436 0.8740 0.1433; 0.9061 0.8835 0.3910; 0.8449 0.8854 0.6403; 0.9105 0.8960 0.8893"}}, "run_times": ["tighter r²SCAN+rVV10 relaxations of the phases in our DFT code, 15 runs (96 atoms): 48 to 258 s each on 8 vCPUs (AMD EPYC, AMD EPYC 9755, Intel Xeon).", "one route's r²SCAN+rVV10 relaxations and elastic bands in our DFT code, with starts and steps from PET-MAD, 4 runs (96 atoms): 442 to 2,401 s each on 8 vCPUs (AMD EPYC, Intel Xeon).", "a search for paths with PET-MAD, and its r²SCAN+rVV10 saddles in our DFT code, 2 runs (96 atoms): 858 to 1,322 s each on 16 vCPUs (AMD EPYC).", "r²SCAN+rVV10 single points in our DFT code, with a search for lower electronic states and Bader charges (96 atoms): 2,619 s on 8 vCPUs (Intel Xeon).", "the phases, bands and saddle relaxed again in r²SCAN, in our DFT code, with steps from PET-MAD (96 atoms): 2,436 s on 8 vCPUs (Intel Xeon).", "tighter r²SCAN relaxations of the phases in our DFT code (96 atoms): 455 s on 8 vCPUs (Intel Xeon).", "r²SCAN single points in our DFT code, with a search for lower electronic states (96 atoms): 669 s on 8 vCPUs (AMD EPYC).", "the phases, bands and saddle relaxed again in PBEsol, in our DFT code, with steps from PET-MAD (96 atoms): 1,878 s on 8 vCPUs (Intel Xeon).", "tighter PBEsol relaxations of the phases in our DFT code (96 atoms): 302 s on 8 vCPUs (Intel Xeon).", "PBEsol single points in our DFT code, with a search for lower electronic states (96 atoms): 389 s on 8 vCPUs (Intel Xeon).", "the phases, bands and saddle relaxed again in LDA, in our DFT code, with steps from PET-MAD (96 atoms): 2,247 s on 8 vCPUs (Intel Xeon).", "tighter LDA relaxations of the phases in our DFT code (96 atoms): 209 s on 8 vCPUs (Intel Xeon).", "LDA single points in our DFT code, with a search for lower electronic states (96 atoms): 157 s on 8 vCPUs (AMD EPYC).", "HSE06 single points in our DFT code, with a search for lower electronic states (96 atoms): 3,656 s on 16 vCPUs (Intel Xeon).", "r²SCAN+rVV10 single points in our DFT code, with a search for lower electronic states and Berry phases (96 atoms): 2,149 s on 16 vCPUs (Intel Xeon).", "r²SCAN single points in our DFT code, with a search for lower electronic states and Berry phases (96 atoms): 1,967 s on 8 vCPUs (Intel Xeon).", "PBEsol single points in our DFT code, with a search for lower electronic states and Berry phases (96 atoms): 656 s on 8 vCPUs (Intel Xeon).", "LDA single points in our DFT code, with a search for lower electronic states and Berry phases (96 atoms): 692 s on 8 vCPUs (Intel Xeon).", "r²SCAN+rVV10 single points in our DFT code, with a search for lower electronic states, 3 runs (96 atoms): 128 to 684 s each on 16 vCPUs (AMD EPYC, Intel Xeon).", "HSE06 single points in our DFT code, with a search for lower electronic states (96 atoms): 96 s on one H100."]}